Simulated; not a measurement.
{"title": "The residual resistivity of ZrSi2 (C49) with vacancies on sites of Zr, 11.8 for each 100 of all its sites, which is 35% of its Zr sites", "composition, at.%": {"Zr": 24.4, "Si": 75.6}, "the perfect crystal": "ZrSi2 (C49), Cmcm (63)", "series": ["The residual resistivity of ZrSi2 (C49) with vacancies on sites of Zr", "The residual resistivity of ZrSi2 (C49) with defects, about 12 for each 100 of all the crystal's sites", "The residual resistivity of silicides with vacancies on sites of the other element, about 12 for each 100 of all the crystal's sites"], "method": "The Kubo–Greenwood formula, summed by our own script on the levels and velocities of plane-wave PAW DFT in VASP 6.6.1, in r²SCAN, PBEsol and LDA, all on structures that PBEsol relaxed at 400 eV on 2×2×2 k-points. Each method has one self-consistent run on each cell, on 8 other inequivalent k-points, at 400 eV, with a Gaussian smearing of 0.1 eV and the PBE PAW datasets Si and Zr_sv. The runs have no spin, and no moments were tried. A periodic cell conducts perfectly by itself, so each one's conductivity, as a mean over directions, was summed with an added scattering rate η of 0.1 to 0.5 eV (a Lorentzian's half width), and fitted to 1/(ρ + aη) + cη. The result is the cells' mean ρ, and the extrapolation is our own. The atoms are at rest, so it leaves out phonons, as well as grain boundaries, surfaces, spin–orbit coupling and localisation beyond the cell.", "structures found by": "Three supercells of different shapes each had 68 Zr and 136 Si sites. In each, 24 random Zr atoms were taken out. Each cell was shaken and relaxed on the learned potential PET-MAD, and PBEsol then relaxed its atoms and its cell. The disorder is frozen in, and wasn't annealed. We didn't calculate whether the crystal would hold so much, or would hold it in this form, so a real film may instead have other defects, clusters or a second phase.", "our tests": "We compared about 680 of our results with about 3 defects for each 100 sites, in PBEsol, with the dilute limit by another method and program, which they needn't match exactly. In hosts with ample carriers, about 530 defects with no spin gave a median of 0.99 times that limit, with four fifths between 0.78 and 1.22 times, and all between 0.3 and 2.5. Another 70 weak scatterers, whose limit is under 5 µΩ·cm, gave 0.8 to 2.3 times, and 34 that were run with spin 0.2 to 1.9. In semimetals and other hosts with few carriers, 46 gave 0.1 to 3.3 times. That leaves out the cases that we call unresolved and ten whose guests lay in another place, and no larger amount was compared. The functionals share these errors, so their spread is no bound on them.", "lab check": "This method narrowly passed its lab check on crystals. r²SCAN (or PBEsol, for three with moments) was off by a factor of 1.32 on average, where our limit for passing is 1.35, against the measured residual resistivities of 21 crystals with 2 to 26% of vacancies or solutes. It gave 0.6 to 1.3 times the measured value, but 3.5 times for one nitride whose perfect crystal is unstable. It put in the right order all ten pairs that differ only in amount, and whose measured values differ by over 20%. None had interstitials or exchanged atoms, and none was of NiAl, TiN, Ru, Mo, Rh or Ir.", "doubts": ["Some of these results are doubtful; see the notes after them."], "results": {"r²SCAN": {"the residual resistivity, in µΩ·cm": 158, "the same from each cell alone, µΩ·cm": [158, 142, 174], "the same from η of 0.2 to 0.6 eV, µΩ·cm": 160, "the same for the perfect crystal, which should give zero, µΩ·cm": 5.4, "states at the Fermi level, per eV and atom": 0.35, "the perfect crystal's states there": 0.2}, "PBEsol": {"the residual resistivity, in µΩ·cm": 155, "the same from each cell alone, µΩ·cm": [158, 138, 169], "the same from η of 0.2 to 0.6 eV, µΩ·cm": 156, "the same for the perfect crystal, which should give zero, µΩ·cm": 6.1, "states at the Fermi level, per eV and atom": 0.38, "the perfect crystal's states there": 0.23}, "LDA": {"the residual resistivity, in µΩ·cm": 155, "the same from each cell alone, µΩ·cm": [159, 139, 169], "the same from η of 0.2 to 0.6 eV, µΩ·cm": 157, "the same for the perfect crystal, which should give zero, µΩ·cm": 6.2, "states at the Fermi level, per eV and atom": 0.38, "the perfect crystal's states there": 0.23}}, "the methods' range, as % of their mean": 2, "the resistivity over the number of defects for each 100 of all the sites, µΩ·cm": {"r²SCAN": 13, "PBEsol": 13, "LDA": 13}, "each element's rough share of the states at the Fermi level within the atoms' spheres, in r²SCAN, %": {"Zr": 52, "Si": 48}, "the relaxed cells, in PBEsol": {"density, g/cm³": 4.25, "the perfect crystal's density, g/cm³": 5.0, "swelling over the perfect crystal with as many sites, % by volume (unsure by 0.5 points or more)": -7.9, "the largest principal strain of any cell against the perfect crystal, at equal volumes, % (unsure by up to 2 points)": 3.5, "rms move of the atoms from their sites, Å": 0.33, "shortest and typical distance from an atom of the first element to the nearest of the second, Å": {"Zr–Zr": [3.18, 3.36], "Zr–Si": [2.57, 2.65], "Si–Si": [2.31, 2.44]}}, "the first cell": {"vectors, Å": [[0.044, -13.92, -0.008], [3.539, -0.018, -14.458], [14.353, -0.041, 3.665]], "atoms, Å": [["Si", 5.89, -13.03, -11.86], ["Si", 5.83, -0.96, -13.65], ["Si", 5.5, -10.47, -13.59], ["Si", 5.43, -3.55, -11.79], ["Si", 3.47, -6.04, -4.37], ["Si", 3.51, -7.83, -6.31], ["Si", 3.61, -3.51, -6.34], ["Si", 3.61, -10.5, -4.59], ["Si", 3.74, -6.23, -0.74], ["Si", 3.66, -7.73, -2.67], ["Si", 3.54, -3.65, -2.68], ["Si", 3.67, -10.5, -0.92], ["Si", 7.48, -6.16, -11.83], ["Si", 7.03, -7.96, -13.39], ["Si", 7.31, -4.01, -13.41], ["Si", 7.15, -10.37, -11.82], ["Si", 5.51, -12.96, -8.22], ["Si", 5.72, -0.7, -10.07], ["Si", 5.45, -10.32, -10.1], ["Si", 5.36, -3.58, -8.13], ["Si", 5.63, -13.02, -4.38], ["Si", 5.33, -0.53, -6.31], ["Si", 5.42, -10.51, -6.35], ["Si", 5.42, -3.51, -4.48], ["Si", 5.66, -12.94, -0.77], ["Si", 5.3, -0.69, -2.57], ["Si", 5.51, -10.48, -2.73], ["Si", 5.34, -3.65, -0.79], ["Si", 8.45, -12.8, -11.95], ["Si", 4.74, -0.68, 0.87], ["Si", 5.48, -10.82, 0.89], ["Si", 8.97, -3.85, -11.62], ["Si", 7.57, -5.98, -8.28], ["Si", 7.08, -7.82, -10.12], ["Si", 7.27, -3.68, -9.88], ["Si", 7.22, -10.55, -8.22], ["Si", 7.4, -6.11, -4.6], ["Si", 7.29, -7.61, -6.44], ["Si", 7.23, -3.61, -6.21], ["Si", 7.25, -10.5, -4.55], ["Si", 7.19, -5.64, -0.55], ["Si", 7.39, -7.74, -2.54], ["Si", 7.2, -3.44, -2.64], ["Si", 7.38, -10.61, -1.02], ["Si", 10.34, -5.92, -11.76], ["Si", 7.44, -7.45, 0.93], ["Si", 7.17, -3.63, 0.98], ["Si", 10.89, -10.46, -11.86], ["Si", 8.86, -13.28, -8.27], ["Si", 8.56, -0.85, -10.12], ["Si", 8.94, -10.56, -10.02], ["Si", 9.09, -3.62, -8.03], ["Si", 9.01, -12.78, -4.19], ["Si", 9.09, -0.83, -6.38], ["Si", 9.01, -10.41, -6.43], ["Si", 8.95, -3.55, -4.43], ["Si", 8.37, -12.93, -0.67], ["Si", 8.96, -0.52, -2.46], ["Si", 9.07, -10.46, -2.77], ["Si", 9.0, -3.42, -0.7], ["Si", 12.39, -13.35, -11.84], ["Si", 9.12, -0.94, 0.86], ["Si", 9.03, -10.31, 0.85], ["Si", 12.51, -3.29, -11.76], ["Si", 10.21, -5.9, -8.36], ["Si", 10.91, -7.62, -10.13], ["Si", 10.74, -3.1, -9.78], ["Si", 10.83, -10.45, -8.21], ["Si", 10.75, -5.69, -4.74], ["Si", 10.8, -7.32, -6.49], ["Si", 10.76, -3.56, -6.21], ["Si", 10.8, -10.53, -4.58], ["Si", 10.56, -6.43, -0.61], ["Si", 10.47, -7.9, -2.5], ["Si", 10.75, -3.37, -2.5], ["Si", 10.8, -10.69, -1.07], ["Si", 13.91, -7.3, -11.18], ["Si", 9.78, -8.01, 1.08], ["Si", 10.83, -2.94, 1.03], ["Si", 10.76, -10.46, 2.69], ["Si", 12.48, -13.33, -8.17], ["Si", 12.41, -1.04, -9.98], ["Si", 12.54, -10.45, -10.01], ["Si", 12.51, -3.6, -7.95], ["Si", 12.45, -13.15, -4.39], ["Si", 12.39, -0.86, -6.31], ["Si", 12.56, -10.4, -6.4], ["Si", 12.53, -3.61, -4.4], ["Si", 12.41, -13.04, -0.98], ["Si", 12.37, -0.91, -2.47], ["Si", 12.58, -10.5, -2.76], ["Si", 12.54, -3.54, -0.75], ["Si", 12.56, -13.41, 2.71], ["Si", 12.32, -0.93, 0.81], ["Si", 12.59, -10.41, 1.0], ["Si", 12.56, -3.67, 2.73], ["Si", 13.96, -5.85, -7.82], ["Si", 15.31, -8.43, -9.68], ["Si", 14.35, -3.46, -9.9], ["Si", 14.43, -10.42, -8.18], ["Si", 14.15, -6.18, -4.51], ["Si", 14.53, -7.78, -6.28], ["Si", 14.3, -3.59, -6.21], ["Si", 14.4, -10.29, -4.54], ["Si", 14.26, -6.2, -0.63], ["Si", 14.39, -7.84, -2.73], ["Si", 14.31, -3.55, -2.61], ["Si", 14.36, -10.48, -0.88], ["Si", 14.32, -5.81, 2.44], ["Si", 14.07, -7.85, 1.17], ["Si", 14.39, -3.74, 0.96], ["Si", 14.41, -10.45, 2.7], ["Si", 16.18, -13.3, -8.19], ["Si", 15.99, -1.11, -10.03], ["Si", 16.14, -10.61, -10.05], ["Si", 16.16, -3.55, -8.06], ["Si", 2.05, -12.98, -8.09], ["Si", 16.17, -0.76, -6.26], ["Si", 16.22, -10.31, -6.39], ["Si", 16.16, -3.51, -4.43], ["Si", 1.98, -13.05, -4.62], ["Si", 1.87, -0.7, -6.36], ["Si", 1.82, -10.26, -6.44], ["Si", 1.81, -3.6, -4.51], ["Si", 2.1, -13.03, -0.79], ["Si", 1.96, -0.7, -2.6], ["Si", 1.84, -10.45, -2.73], ["Si", 1.8, -3.77, -0.94], ["Si", 3.45, -6.58, -11.63], ["Si", 3.47, -8.19, -13.36], ["Si", 3.55, -3.61, -13.5], ["Si", 3.63, -10.26, -11.92], ["Si", 3.55, -6.41, -8.17], ["Si", 3.05, -8.12, -9.83], ["Si", 3.64, -3.51, -9.97], ["Si", 3.61, -10.59, -8.08], ["Zr", 5.2, -5.8, -13.47], ["Zr", 3.6, -1.47, -4.49], ["Zr", 3.68, -12.46, -2.75], ["Zr", 5.39, -5.64, -9.98], ["Zr", 5.41, -8.44, -8.16], ["Zr", 5.39, -5.62, -6.33], ["Zr", 5.48, -8.38, -4.53], ["Zr", 5.51, -5.61, -2.7], ["Zr", 5.5, -8.47, -0.8], ["Zr", 9.07, -8.46, -11.83], ["Zr", 7.15, -1.56, -8.0], ["Zr", 7.3, -12.53, -6.32], ["Zr", 7.21, -1.37, -4.46], ["Zr", 7.01, -1.46, -0.73], ["Zr", 10.42, -1.42, -11.9], ["Zr", 9.02, -8.39, -8.29], ["Zr", 9.05, -8.37, -4.62], ["Zr", 9.02, -5.52, -2.59], ["Zr", 10.68, -12.57, -10.04], ["Zr", 10.74, -12.55, -6.35], ["Zr", 10.7, -1.43, -4.4], ["Zr", 10.72, -12.54, 0.92], ["Zr", 12.44, -5.4, -9.95], ["Zr", 12.72, -8.3, -8.26], ["Zr", 12.43, -8.33, -4.52], ["Zr", 12.41, -5.6, -2.52], ["Zr", 12.49, -8.44, -0.87], ["Zr", 14.3, -12.62, -9.97], ["Zr", 14.32, -1.51, -8.03], ["Zr", 14.38, -12.49, -6.31], ["Zr", 14.3, -1.44, -4.44], ["Zr", 14.41, -12.49, -2.72], ["Zr", 14.43, -1.49, -0.8], ["Zr", 14.4, -12.59, 0.94], ["Zr", 14.46, -1.58, 2.77], ["Zr", 15.96, -5.74, -9.82], ["Zr", 16.13, -5.58, -6.24], ["Zr", 1.74, -5.61, -6.33], ["Zr", 1.75, -8.33, -4.42], ["Zr", 1.81, -8.37, -0.91], ["Zr", 3.7, -12.53, -13.58], ["Zr", 3.71, -1.41, -11.81], ["Zr", 3.7, -12.43, -10.11], ["Zr", 3.69, -1.4, -8.21]]}, "notes_on_the_results": {"doubts": ["In the relaxation up to 15 of a cell's atoms on sites moved by over 0.6 Å, so many of its defects may have changed their form, and the name says only how they began.", "A cell changed its shape by 3%, which a film's surroundings might not allow."]}, "run_times": ["relaxations with the learned potential PET-MAD, and not DFT, 4 runs (180 to 204 atoms): 17 to 258 s each on 4 vCPUs (AMD EPYC, Intel Xeon).", "PBEsol relaxation, in VASP, 7 runs (180 to 204 atoms): 598 to 5,362 s each on 32 vCPUs (AMD EPYC, Intel Xeon).", "r²SCAN single point with optical matrix elements, in VASP, 6 runs (180 to 204 atoms): 1,424 to 2,291 s each on 32 vCPUs (AMD EPYC).", "PBEsol single point with optical matrix elements, in VASP, 6 runs (180 to 204 atoms): 925 to 1,936 s each on 32 vCPUs (AMD EPYC, Intel Xeon).", "LDA single point with optical matrix elements, in VASP, 6 runs (180 to 204 atoms): 898 to 1,901 s each on 32 vCPUs (AMD EPYC, Intel Xeon)."]}